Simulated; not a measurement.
{"formula": "La3CrN5", "space_group": "I4/mcm", "property": "band gap under pressure", "method": {"name": "r²SCAN, from cells of slightly less and more volume with the shape and atoms relaxed, at 0 K", "program": "dft", "known_error": "In our tests of r²SCAN on nine mostly stiff crystals without moments, the gap's dE/d ln V was on average 1.0 eV from the measured one and its dE/dP 7 meV per GPa, though a soft crystal's error per GPa can be many times that."}, "structure": {"cell": {"a": 6.866, "c": 11.27}, "sites": [["La", "4a", 0, 0, 0.25], ["La", "8h", 0.1749, 0.6749, 0], ["Cr", "4b", 0, 0.5, 0.25], ["N", "4c", 0, 0, 0], ["N", "16l", 0.1412, 0.6412, 0.3428]], "relaxed_in": "r²SCAN", "starting_structure": "a calculated one from the Alexandria database"}, "values": {"gap_slope_with_pressure_meV_per_GPa": -10.8, "gap_slope_with_log_volume_eV": 1.51, "least_direct_gap_slope_with_log_volume_eV": 1.89, "hydrostatic_bulk_modulus_GPa": 140}, "ground_state": {"method": "r²SCAN", "program": "dft", "energy_above_hull_meV_per_atom": 0, "band_gap_eV": 0.7, "magnetic_order": "none"}, "notes_on_the_results": {"notes": ["With 2% less and more volume (steps of 0.02 in ln V), and the shape and atoms relaxed, the pressure changes by +2.93 and −2.68 GPa, which is a bulk modulus of 140 GPa. Each 1% of volume changes a by 0.39% and c by 0.22%.", "The r²SCAN gap changes by −30 meV when squeezed and by +31 meV when stretched, so dE/d ln V is 1.51 eV and dE/dP is −10.8 meV per GPa.", "The least direct gap changes by −38 meV when squeezed and by +38 meV when stretched, so its dE/d ln V is 1.89 eV and its dE/dP is −13.5 meV per GPa.", "The remaining notes are on the crystal's structure and ground state.", "At its size, the gap in r²SCAN is typically 20 to 40% too narrow, by our tests, and can be under half the real one."]}, "run_times": {"this_property": ["r²SCAN relaxation in a fixed cell, 5 runs (18 atoms, 144 k-points): from 10 s (1 step) to 18 s (4 steps) on 16 vCPUs (AMD EPYC), summing to 67 s.", "r²SCAN single point with band energies, 3 runs (18 atoms, 5×5×5 k-mesh, bands at 35 k-points): 8 to 10 s each on 16 vCPUs (AMD EPYC), summing to 26 s.", "Together these used 25 vCPU-minutes."]}}